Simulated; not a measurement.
{"formula": "SrPdO3", "space_group": "P6_3mc", "property": "orbital make-up of the electronic states", "method": {"name": "r²SCAN, with Löwdin's projections of the states", "program": "our DFT code", "known_error": "In our tests on 61 crystals, our DFT code and VASP agreed within 0.05 eV on a centre and 1 point on a share nine times in ten, but another choice of orbitals often changes a share by 10 to 60% of itself, and typically moves a centre by 0.1 eV, or by 0.3 for an early metal's d and 0.7 for a metal's p."}, "notes": ["Our DFT code projects the states on free atoms' orbitals, made orthogonal by Löwdin's method, and our own script averages over energy, so counts and shares are approximate.", "A shell's centre is the mean energy of the middle 80% of its filled states, over all its element's atoms, and its marks are the means around their 10% and 90% points. Its count includes its share of the bonds, so a formally empty shell has one too.", "What a shell has below the lowest energy that is counted, as in the 2s bands of N, O and F, is left out, so its count can be short.", "Energies are from the valence-band top, and states are counted down to −12 eV. A shell may have gaps between its marks, so its centre is a mean and needn't be a level. Weight in a distant band can pull a mark far out, and the centre too.", "The shares of the highest filled and the lowest empty state are means over any states that are degenerate with them. Those within 0.3 eV can differ, since a flatter band nearby can outweigh that state.", "The rest of the states lies in shells that aren't named, such as most elements' outer s, or in no orbital, as between the atoms. Most metals' empty p shells aren't projected on, so their neighbours' counts and shares take in part of that weight.", "The empty d shell of Sr is projected on for the shares, and not for the counts.", "The d shell of Sr is wide enough to take in part of the neighbours' states, so its weight in the filled states can be too high.", "The remaining notes are on the crystal's structure and ground state.", "In our tests on compounds of Rh, Ir, Pd, Pt or Au with oxygen or a halogen, the gap in r²SCAN was typically 30 to 50% narrower than HSE06's, which may itself be too wide."], "values": {"filled_shells": {"Pd 4d": {"electrons_per_atom": 7.9, "centre_eV": -3.99, "lower_mark_eV": -6.1, "upper_mark_eV": -0.8}, "O 2p": {"electrons_per_atom": 5.0, "centre_eV": -2.78, "lower_mark_eV": -5.6, "upper_mark_eV": -0.8}}, "shares_within_0.3_eV_of_the_valence_band_top_percent": {"O 2p": 62, "Pd 4d": 33, "Sr 4d": 3, "the rest": 2}, "shares_within_0.3_eV_of_the_conduction_band_bottom_percent": {"O 2p": 47, "Pd 4d": 42, "Sr 4d": 4, "the rest": 8}, "shares_of_the_highest_filled_state_percent": {"O 2p": 62, "Pd 4d": 33, "Sr 4d": 3, "the rest": 2}, "shares_of_the_lowest_empty_state_percent": {"O 2p": 45, "Pd 4d": 42, "Sr 4d": 4, "the rest": 9}}, "structure": {"cell": {"a": 5.5, "c": 5.32}, "sites": [["Sr", "2b", "1/3", "2/3", 0], ["Pd", "2a", 0, 0, 0.123], ["O", "6c", 0.1576, 0.8424, 0.3698]], "relaxed_in": "r²SCAN", "starting_structure": "a calculated one from the Open Quantum Materials Database"}, "ground_state": {"method": "r²SCAN", "program": "our DFT code", "energy_above_hull_meV_per_atom": 33, "magnetic_order": "none"}, "notes_on_the_results": {"notes": ["The remaining notes are on the crystal's structure and ground state.", "Another structure of this formula, one from OQMD in space group C222_1, lies 24 meV per atom below the crystal."]}, "run_times": {"this_property": ["Our DFT code, r²SCAN single point with density of states, 2 runs (10 atoms, 180 k-points, 1,584-point k-mesh for the density of states): 10 to 13 s each on 16 vCPUs (AMD EPYC).", "Of these, the runs added for the analysis of the shells (methods run: r²SCAN) used 2.7 vCPU-minutes.", "Of these, the runs added for the analysis of the band edges (methods run: r²SCAN) used 3.5 vCPU-minutes.", "A calculation may also rest on runs that weren't added for it."]}}